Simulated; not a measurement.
{"material": "P4/mmm TiAlN₂(001) [rock salt (100)] on Fd-3m Fe₃O₄(100)", "family": "joints between two conductors", "design": {"substrate": "Fe3O4", "film": "TiAlN2", "fit": 1}, "method": "One abrupt interface between two stoichiometric slabs in vacuum, at 0 K, with the film strained to the substrate. Indices are on the axes of each space group's standard setting. Each crystal was relaxed beforehand in r²SCAN+rVV10 in VASP. The learned potential PET-MAD ranked its faces and endings, and with D3 chose the arrangement, and but for magnetic metals and some other magnets set the film's thinning and inner displacements and each slab's far face, which DFT holds as they are. r²SCAN+rVV10 in our DFT code (PAW, 480 eV, dipole correction) relaxed up to 6 Å on each side of the interface, and the same atoms of each slab alone, for up to three pairs of endings. The values are those of the pair with the highest work of separation less the cost of its two cuts, which is the potential's less what the bare slabs gain in DFT.", "check_against_measurements": {"summary": "The works were compared with published values for 30 pairs. The 6 pairs of solid elements, whose values rest on estimated surface energies, were 0.27 J/m² off (root mean square), but the 24 of a metal on a carbide, nitride or boride, mostly measured as liquid drops and then raised by 28% (the median by which the solid metals' calculated surface energies exceed their liquids' measured surface tensions), were 1.3 J/m² too high on average, and their differences hardly beat predicting none (1.15 against 1.26 J/m²). The work functions of 41 faces, nearly all of elements, were 0.31 eV off, and 0.11 eV too low on average. Works between other compounds, and the distance, are unchecked. About a fifth of the library was added after this comparison: most of its magnets, ordered alloys and semimetals, every crystal of over 24 atoms, and those with Pr, Nd or a noble gas.", "properties": {"work of separation": {"bar": "missed, with an error in a change of 1.18 J/m², against a bar of 0.45 and 1.44 for predicting no change", "least_change_taken_as_resolved": "1.45 J/m²"}, "contact potential": {"bar": "missed, with an error in a change of 0.41 eV, against a bar of 0.30 and 0.82 for predicting no change", "least_change_taken_as_resolved": "0.45 eV"}}}, "warnings": ["r²SCAN often makes a magnetic metal's moments too large, as it may Fe₃O₄'s.", "Under this face, TiAlN₂'s ordered cell has planes with unlike shares of Al and Ti, where a random alloy's are alike. So its bare levels and the values belong to this ordering and ending, and needn't be the alloy's.", "TiAlN₂ is a small ordered cell, which stands for a crystal whose mixed atoms are usually disordered.", "Nothing tests how far the two crystals would react in time, or whether this interface could be grown. Other faces, endings or oxygen contents can give very different values."], "substrate": {"formula": "Fe3O4", "space_group": "Fd-3m", "lattice_lengths_A": [8.33, 8.33, 8.33], "face": "(100)", "cells_in_the_ending": 1, "outer_planes_before_relaxing": "Fe₂O₄, Fe at 1.1 Å, Fe₂O₄ at 2.1 Å", "on_the_relaxed_bare_face": "each element's outermost atom lies at a depth of 0.0 Å for O and 0.1 Å for Fe", "bare_work_function_eV": 4.88}, "film": {"formula": "TiAlN2", "space_group": "P4/mmm", "lattice_lengths_A": [2.923, 2.923, 4.207], "face": "(001)", "cells_in_the_ending": 1, "outer_planes_before_relaxing": "TiN, AlN at 2.1 Å", "on_the_relaxed_bare_face": "each element's outermost atom lies at a depth of 0.0 Å for N, 0.0 Å for Ti and 2.1 Å for Al", "note": "The lattice lengths are the unstrained crystal's, and the bare levels the strained film's.", "bare_work_function_eV": 1.69}, "fit": "4 cells of TiAlN₂(001) on 1 of Fe₃O₄(100), with [010] along [011], in 34.7 Å² and 90 atoms; the film is strained by +0.8% and +0.8% in the plane and −0.2% along its normal", "values": {"work_of_separation_J_per_m2": 3.94, "shortest_distance_across_A": 1.88, "contact_potential_eV": -3.18}, "standard_errors": {"work_of_separation_J_per_m2": 0.01, "contact_potential_eV": 0.48, "shortest_distance_across_A": 0.05}, "definitions": {"work_of_separation_J_per_m2": "The energy to part the interface into two relaxed slabs, with the film still strained.", "shortest_distance_across_A": "The shortest distance between an atom of the substrate and one of the film.", "contact_potential_eV": "The film's work function less the substrate's, on the bare faces that join.", "standard_errors": "Rough allowances for tied endings, a field in a slab, charge in r²SCAN's bands or a semimetal's gap on the k-mesh. They aren't statistical, and leave out the method's own error."}, "search": ["the learned potential PET-MAD, with D3's dispersion, relaxed 32 placings of 4 pairs of endings, and has a work of separation of 4.24 J/m² for this one", "Fe₃O₄ ends, before relaxing and in one cell of its face, in Fe₂O₄, Fe at 1.1 Å, Fe₂O₄ at 2.1 Å", "TiAlN₂ ends, before relaxing and in one cell of its face, in TiN, AlN at 2.1 Å", "TiAlN₂'s indices are on its ordered cell's axes, and its (001) is the (100) face of its parent rock salt", "the potential has no spin, and was given V in place of Fe", "in the search, magnetic Fe₃O₄ kept its bulk's structure throughout"], "other_endings": ["in the same DFT with TiAlN₂ ending in AlN, TiN at 2.1 Å, which ranks 0.02 J/m² behind: contact potential −2.22 eV and work of separation 3.93 J/m², with a bare work function of 2.66 eV for TiAlN₂ and Al–O nearest across (its joined cell's furthest atom, of Al, moved 0.24 Å)", "another pair of endings ties with the first, in this ranking or in the potential's alone, so its values could have come first"], "bonding": "shortest distance across 1.88 Å (Ti–O, the film's atom first); contacts within 1.17 times their covalent radii and 0.7 Å of both atoms' shortest: Ti–O 11.5 per nm² at 1.88–1.95 Å, N–Fe 5.8 per nm² at 2.15 Å", "magnetism": ["bulk Fe₃O₄ is ferrimagnetic, with 3.8 µB on Fe (opposed) and 3.8 µB on Fe and 4.0 µB for each formula unit, which came lowest from 7 collinear starts in VASP's r²SCAN before it was relaxed, by 116 meV for each magnetic atom; longer and non-collinear orders weren't tried, and the real crystal's may differ", "in our DFT code's spheres, which differ from VASP's, its magnetic atoms nearest the interface have 3.3 µB on Fe, against 3.7 µB on Fe at the bare face; inside the slab they have 3.5 µB on Fe", "with spins started as in the bulk, the joined cell has 23.6 µB, and its parts 27.1"], "moments_of_the_structures_atoms_bohr_magnetons": [-2.89, -0.01, 0.02, 3.53, 3.53, 0.12, 0.14, -3.53, 0.09, 0.09, 3.65, 3.64, 0.1, 0.1, -3.53, 0.07, 0.08, 3.62, 3.62, 0.07, 0.07, -3.52, 0.07, 0.07, 3.61, 3.61, 0.06, 0.06, -3.51, 0.03, 0.03, 3.57, 3.57, 0.06, 0.06, -3.54, 0.18, 0.18, 3.26, 3.26, -0.01, -0.01, -0.0, -0.0, -0.02, -0.0, -0.0, -0.0, 0.03, -0.0, -0.0, 0.01, -0.12, 0.01, -0.0, -0.0, -0.02, -0.0, -0.0, -0.0, 0.03, -0.0, 0.0, 0.01, -0.12, 0.06, -0.0, -0.0, -0.02, -0.0, -0.0, -0.0, 0.03, -0.0, -0.0, 0.0, -0.16, 0.01, -0.0, -0.0, -0.02, -0.0, -0.0, -0.0, 0.03, -0.0, 0.0, 0.0, -0.16, 0.06], "structure": {"cell_A": [[5.89, 0.0, 0.0], [0.0, 5.89, 0.0], [0.0, 0.0, 38.4]], "symbols": "Fe O O Fe Fe O O Fe O O Fe Fe O O Fe O O Fe Fe O O Fe O O Fe Fe O O Fe O O Fe Fe O O Fe O O Fe Fe O O Al N Ti N Al N Ti N Al N Ti N Al N Ti N Al N Ti N Al N Ti N Al N Ti N Al N Ti N Al N Ti N Al N Ti N Al N Ti N Al N Ti N", "substrate_atoms": 42, "positions_from_the_learned_potential_A": [[5.89, 0.0, 7.23], [2.95, 4.36, 8.24], [2.95, 1.53, 8.24], [1.47, 2.95, 8.28], [4.42, 2.95, 8.28], [5.89, 1.53, 8.31], [5.89, 4.36, 8.31], [2.95, 0.0, 9.32], [4.47, 2.95, 10.32], [1.42, 2.95, 10.32], [0.0, 4.42, 10.36], [0.0, 1.47, 10.36], [1.42, 0.0, 10.4], [4.47, 0.0, 10.4], [2.95, 2.95, 11.4], [5.89, 1.42, 12.4], [5.89, 4.47, 12.4], [4.42, 0.0, 12.44], [1.47, 0.0, 12.44], [2.95, 4.47, 12.48], [2.95, 1.42, 12.48], [5.89, 2.95, 13.48], [1.53, 0.0, 14.48], [4.36, 0.0, 14.48], [2.95, 1.47, 14.52], [2.95, 4.42, 14.52], [4.36, 2.95, 14.56], [1.53, 2.95, 14.56], [0.0, 0.0, 15.56], [2.95, 4.36, 16.57], [2.95, 1.53, 16.57], [1.47, 2.95, 16.61], [4.42, 2.95, 16.61], [5.89, 1.53, 16.64], [5.89, 4.36, 16.64], [2.95, 0.0, 17.65], [4.47, 2.95, 18.65], [1.42, 2.95, 18.65], [0.0, 4.42, 18.69], [0.0, 1.47, 18.69], [1.42, 0.0, 18.73], [4.47, 0.0, 18.73], [2.94, 4.42, 31.08], [4.41, 2.94, 31.17], [4.42, 2.94, 29.02], [2.94, 4.42, 29.01], [2.94, 4.42, 26.95], [4.42, 2.94, 26.95], [4.42, 2.94, 24.87], [2.94, 4.42, 24.89], [2.94, 4.4, 22.78], [4.42, 2.94, 22.83], [4.41, 2.94, 20.6], [2.94, 4.42, 20.85], [5.89, 4.42, 31.08], [1.47, 2.94, 31.17], [1.47, 2.94, 29.02], [5.89, 4.42, 29.01], [5.89, 4.42, 26.95], [1.47, 2.94, 26.95], [1.47, 2.94, 24.87], [5.89, 4.41, 24.9], [5.89, 4.4, 22.79], [1.46, 2.94, 22.83], [1.47, 2.94, 20.6], [5.89, 4.41, 20.81], [2.94, 1.47, 31.08], [4.41, 5.89, 31.17], [4.42, 5.89, 29.02], [2.94, 1.47, 29.01], [2.94, 1.47, 26.95], [4.42, 5.89, 26.95], [4.42, 5.89, 24.86], [2.94, 1.47, 24.89], [2.94, 1.49, 22.78], [4.42, 5.89, 22.83], [4.41, 5.89, 20.72], [2.94, 1.47, 20.85], [5.89, 1.47, 31.08], [1.47, 5.89, 31.17], [1.47, 5.89, 29.02], [5.89, 1.47, 29.01], [5.89, 1.47, 26.95], [1.47, 5.89, 26.95], [1.47, 5.89, 24.86], [5.89, 1.47, 24.9], [5.89, 1.49, 22.79], [1.46, 5.89, 22.83], [1.47, 5.89, 20.72], [5.89, 1.47, 20.81]], "relaxed_positions_A": [[5.89, 0.0, 7.23], [2.95, 4.36, 8.24], [2.95, 1.53, 8.24], [1.47, 2.95, 8.28], [4.42, 2.95, 8.28], [5.89, 1.53, 8.31], [5.89, 4.36, 8.31], [2.95, 0.0, 9.32], [4.47, 2.95, 10.32], [1.42, 2.95, 10.32], [0.0, 4.42, 10.36], [0.0, 1.47, 10.36], [1.42, 0.0, 10.4], [4.47, 0.0, 10.4], [2.95, 2.95, 11.4], [5.89, 1.42, 12.4], [5.89, 4.47, 12.4], [4.42, 0.0, 12.44], [1.47, 0.0, 12.44], [2.95, 4.47, 12.48], [2.95, 1.42, 12.48], [5.89, 2.95, 13.48], [1.55, -0.0, 14.44], [4.34, -0.0, 14.44], [2.95, 1.53, 14.52], [2.95, 4.36, 14.52], [4.39, 2.95, 14.6], [1.5, 2.95, 14.6], [0.0, 0.0, 15.51], [2.95, 4.33, 16.52], [2.95, 1.56, 16.52], [1.4, 2.95, 16.69], [4.49, 2.95, 16.69], [5.89, 1.5, 16.62], [5.89, 4.4, 16.62], [2.95, 0.0, 17.53], [4.46, 2.95, 18.68], [1.43, 2.95, 18.68], [0.0, 4.44, 18.73], [0.0, 1.45, 18.73], [1.46, 0.0, 18.7], [4.43, 0.0, 18.7], [2.95, 4.42, 31.17], [4.41, 2.95, 31.26], [4.42, 2.95, 29.11], [2.94, 4.42, 29.1], [2.95, 4.42, 27.04], [4.42, 2.95, 27.04], [4.42, 2.95, 24.95], [2.95, 4.42, 24.98], [2.95, 4.41, 22.83], [4.42, 2.95, 22.9], [4.39, 2.95, 20.56], [2.95, 4.42, 20.89], [5.89, 4.42, 31.17], [1.47, 2.95, 31.26], [1.47, 2.95, 29.11], [5.89, 4.42, 29.1], [5.89, 4.42, 27.04], [1.47, 2.95, 27.04], [1.47, 2.95, 24.95], [5.89, 4.42, 24.98], [5.89, 4.41, 22.82], [1.47, 2.95, 22.9], [1.5, 2.95, 20.56], [5.89, 4.42, 20.88], [2.95, 1.48, 31.17], [4.41, 5.89, 31.26], [4.42, 5.89, 29.11], [2.94, 1.47, 29.1], [2.95, 1.47, 27.04], [4.42, 5.89, 27.04], [4.42, 5.89, 24.94], [2.95, 1.47, 24.98], [2.95, 1.49, 22.83], [4.42, 5.89, 22.89], [4.4, 5.89, 20.65], [2.95, 1.48, 20.89], [5.89, 1.48, 31.17], [1.47, 5.89, 31.26], [1.47, 5.89, 29.11], [5.89, 1.47, 29.1], [5.89, 1.47, 27.04], [1.47, 5.89, 27.04], [1.47, 5.89, 24.94], [5.89, 1.47, 24.98], [5.89, 1.49, 22.82], [1.47, 5.89, 22.89], [1.49, 5.89, 20.65], [5.89, 1.47, 20.88]], "largest_force_eV_per_A": 0.037}, "run_times": ["structure search with the learned potential PET-MAD and D3 (90 atoms): 127 s on 16 vCPUs (AMD EPYC).", "r²SCAN+rVV10 relaxation of a slab in our DFT code, 7 runs (42 to 90 atoms): 45 to 4,021 s each on 16 vCPUs (AMD EPYC, Intel Xeon).", "r²SCAN+rVV10 single point of a slab in our DFT code, 5 runs (42 to 90 atoms): 42 to 1,234 s each on 16 vCPUs (Intel Xeon)."]}